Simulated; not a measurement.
{"formula": "Sc4GeTe3", "space_group": "Cmmm", "property": "surface energy and work function", "of": {"face": "(2 0 1)", "termination": "Sc, with Sc2GeTe3 at 0.17 Å beneath it as cut"}, "method": {"name": "r²SCAN on a slab", "program": "dft", "known_error": "In our r²SCAN tests, work functions were 0.2 eV too low on average and up to 0.7 (37 faces of 16 crystals), and five elements' mean surface energies within 21% of measurement; compounds' are untested."}, "notes": ["The surface stress is rough: in our test on one face of a metal, it went from 0.8 to 1.9 N/m with the mesh and the thickness.", "The cut breaks 8.9 Sc–Te (2.91 to 3.08 Å), 3.0 Sc–Ge (2.74 Å) and 1.5 Sc–Sc (3.65 Å) bonds per nm², for the two new faces together.", "The slab is bare and stoichiometric. A learned potential (PET-OMat) chose its cut and starting positions, from which r²SCAN relaxed it. A reconstruction may have been missed, and no other thickness was tried.", "The values leave out spin–orbit coupling."], "values": {"surface_energy_J_per_m2": 0.49, "work_function_eV": 3.52, "tensile_surface_stress_averaged_over_directions_N_per_m": 1.5, "outer_atoms_move_out_from_slab_middle_A": {"Sc": -0.39}}, "structure": {"cell": {"a": 8.271, "b": 11.621, "c": 4.076}, "sites": [["Sc", "4g", 0.2794, 0, 0], ["Sc", "4j", 0, 0.2689, 0.5], ["Ge", "2c", 0.5, 0, 0.5], ["Te", "2d", 0, 0, 0.5], ["Te", "4e", 0.25, 0.25, 0]], "relaxed_in": "r²SCAN", "starting_structure": "a calculated one from the Alexandria database", "slab": {"atoms": 32, "thickness_A": 11.6, "surface_cell": {"a": 8.21, "b": 8.21, "gamma": 90.0}}}, "ground_state": {"method": "r²SCAN", "program": "dft", "energy_above_hull_meV_per_atom": 15, "magnetic_order": "none"}, "run_times": {"this_property": ["The learned potential PET-OMat, first guess at the structure, which DFT may not use (8 atoms): 9 s on 4 vCPUs (Intel Xeon).", "The learned potential PET-OMat, screening and relaxations of candidate slabs, 3 runs (at most 112 atoms): from 35 s (1 face) to 2.7 min (13 faces) on 16 vCPUs (AMD EPYC), summing to 4.2 min.", "r²SCAN relaxation in a fixed cell, 3 runs (cell with vacuum): from 34 s (24 atoms, 45 k-points, 5 steps) to 54 s (32 atoms, 30 k-points, 4 steps) on 16 vCPUs (AMD EPYC), summing to 2.1 min.", "r²SCAN single point, 6 runs: from 21 s (8 atoms, 1,127 k-points) to 69 s (32 atoms, 56 k-points, cell with vacuum) on 16 vCPUs (AMD EPYC), summing to 4.0 min.", "Together these used 2.8 vCPU-hours.", "These runs were for 3 cuts of its faces together."]}}